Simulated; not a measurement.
{"formula": "Sr2YTaO6", "space_group": "I4/m", "property": "large polarons", "method": {"name": "r²SCAN, by Fröhlich's model and Feynman's solution of it, from the band masses, the Born charges and the vibrations at Γ", "program": "dft", "known_error": "In our tests on six simple semiconductors and halides, the electrons' coupling lay within 20% of the value that follows from measurements in five (listed by Devreese, arXiv:cond-mat/0004497) and was half of it in CuCl (whose measured phonon we took from memory), and holes, edges of d or f bands and compounds of Pb, Bi or Po weren't tested."}, "notes": ["Spin–orbit coupling is left out. Where an edge is made of the levels of Ta, other than s levels, it can change that carrier's mass severalfold, and the other values change with the mass.", "Masses are in electron masses, at the polar phonons' energy from each band edge, and α is the Fröhlich coupling. The model leaves out short-range forces, which can trap a carrier whatever its α.", "Here k is in the reciprocal vectors of the cell that is given.", "The remaining notes are on the crystal's structure and ground state.", "A real form can lie above another if it is made at high pressure or temperature. DFT can also misrank two forms, as r²SCAN puts rutile above anatase, and hcp Co above bcc.", "In a wide-gap oxide of Ti, V, Nb, Ta, Mo or W, the gap in r²SCAN is typically 0 to 15% below the measured edge of absorption, by our tests."], "caution": "Some of these results are doubtful; see the notes after them.", "structure": {"cell": {"a": 5.795, "c": 8.411}, "sites": [["Sr", "4d", 0, 0.5, 0.25], ["Y", "2a", 0, 0, 0], ["Ta", "2b", 0, 0, 0.5], ["O", "4e", 0, 0, 0.2633], ["O", "8h", 0.2029, 0.3278, 0]], "relaxed_in": "r²SCAN", "starting_structure": "a calculated one from the Materials Project"}, "values": {"electron_frohlich_coupling": null, "electron_polaron_binding_meV": null, "electron_polaron_mass_m_e": null, "hole_frohlich_coupling": null, "hole_polaron_binding_meV": null, "hole_polaron_mass_m_e": null, "mean_longitudinal_polar_phonon_meV": null}, "ground_state": {"method": "r²SCAN", "program": "dft", "energy_above_hull_meV_per_atom": 16, "magnetic_order": "none"}, "notes_on_the_results": {"notes": ["A vibration at Γ is imaginary, at 93i cm⁻¹, so the crystal would distort. That vibration's kinetic energy is 86% O and 14% Sr.", "ε∞ is 4.05. What follows is for the undistorted crystal, and leaves out any vibration that stays imaginary with the long wave's own field. By the others, 1/ε∞ − 1/ε₀, as a mean over directions, is 0.219. The longitudinal polar modes that screen most lie between 34 and 91 meV. Of all this, only ε∞ counts as a value.", "Electrons, at Γ: the conductivity mass is 0.92, and α uses ⟨√m⟩² = 1.1, over 2 bands. Summed over the polar modes, α is 3.40, and with a mean phonon of 64 meV the length √(ħ/2mω) is 7.5 Å. The polaron is bound by 229 meV, and its mass is 2.3. With the band's anisotropy, the coupling is taken to add to the polaron's mass as α = 3.96 would in a round band. The bands' mixing, which is left out, would make the polaron heavier. By direction and band, the masses run from about 0.57 to 6.1 or more, so one mass stands for them only roughly. At 0.51 Å⁻¹ from this edge the band is still within 0.05 eV of it, where even the heaviest fitted mass would put it 0.16 eV away. So these carriers are heavier along that way than the model takes them to be, and their values are rough. None of these numbers for the electrons counts as a value, since the crystal would distort.", "Holes, at the zone-boundary point k = (0.5, 0, 0.5): the conductivity mass is 3.6, and α uses ⟨√m⟩² = 6.2. Summed over the polar modes, α is 8.01, and with a mean phonon of 66 meV the length √(ħ/2mω) is 3.0 Å. The polaron is bound by 637 meV, and its mass is 1700. With the band's anisotropy, the coupling is taken to add to the polaron's mass as α = 13.47 would in a round band. By direction and band, the masses run from about 1.3 to 41 or more, so one mass stands for them only roughly. The polaron's binding and mass are unsure, since so strongly coupled a carrier may well trap itself and hop, which a large polaron's model doesn't describe. None of these numbers for the holes counts as a value, since the crystal would distort, and since in r²SCAN another valley at a point near k = (0.01, 0.59, 0), or a flat stretch of the band, lies within 0.05 eV of their edge, and the model leaves that out.", "The remaining notes are on the crystal's structure and ground state.", "The crystal lies 16 meV per atom above another structure of this formula, a measured one (COD 2100266) in space group P2_1/c."]}, "run_times": {"this_property": ["r²SCAN DFPT Γ-point phonons, permittivity and Born charges with their ground state (10 atoms, 4×4×4 k-mesh, further k-points of its own for the field's response): 16 s on 16 vCPUs (AMD EPYC).", "r²SCAN single point with band energies, 4 runs (10 atoms, 4×4×4 k-mesh): from 7 s (bands at 6 k-points) to 11 s (bands at 41 k-points) on 4 vCPUs (AMD EPYC), summing to 35 s.", "r²SCAN single point with band energies (10 atoms, 4×4×4 k-mesh, bands at 189 k-points): 9 s on 16 vCPUs (AMD EPYC).", "Together these used 9.0 vCPU-minutes."]}}